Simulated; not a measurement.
{"formula": "MgZn3O4", "space_group": "Cm", "property": "Raman spectrum", "method": {"name": "harmonic modes at Γ, from force constants, Born charges and Raman tensors by perturbation theory in r²SCAN, with Placzek's formula for a powder's areas at 532 nm and 300 K, off resonance", "program": "The DFT code, with our own scripts for the modes, their symmetries and their areas", "known_error": "In our tests on 40 insulators, half of 110 measured Raman lines were met within 1.4%, and nine in ten within 7%; the line of largest area was the one that is measured strongest in 8 of 10 crystals (whose spectra we took from memory), and no efficiency was set against a measured one."}, "notes": ["Strongest means of largest area. Widths aren't calculated, and a narrow line may stand taller.", "Only a few kinds of bond are examined in naming a mode's motion, so it may also stretch others.", "The remaining notes are on the crystal's structure and ground state.", "The gap of an oxide of Zn, Cd, In or tetravalent Sn in r²SCAN is often half the real one."], "caution": "Some of these results are doubtful; see the notes after them.", "structure": {"cell": {"a": 11.784, "b": 3.25, "c": 5.609, "beta": 118.43}, "sites": [["Mg", "2a", 0, 0, 0], ["Zn", "2a", 0.2474, 0, 0.9094], ["Zn", "2a", 0.4985, 0, 0.495], ["Zn", "2a", 0.7481, 0, 0.4147], ["O", "2a", 0.0565, 0, 0.7219], ["O", "2a", 0.3064, 0, 0.3042], ["O", "2a", 0.5571, 0, 0.2204], ["O", "2a", 0.8096, 0, 0.8084]], "relaxed_in": "r²SCAN", "starting_structure": "a calculated one from the Materials Project"}, "values": {"lines_allowed_by_symmetry": 21, "strongest_line_cm-1": 542, "strongest_line_percent_of_area": 13, "strongest_line_efficiency_1e-9_per_cm_per_sr": 7.8, "total_efficiency_1e-9_per_cm_per_sr": 59, "lines": [{"frequency_cm-1": 102, "symmetry": "A″", "area_percent_of_strongest": 93, "kinetic_energy_and_motion": "Zn 83%"}, {"frequency_cm-1": 106, "symmetry": "A′", "area_percent_of_strongest": 86, "kinetic_energy_and_motion": "Zn 78%, O 16%"}, {"frequency_cm-1": 118, "symmetry": "A″", "area_percent_of_strongest": 6, "kinetic_energy_and_motion": "Zn 89%"}, {"frequency_cm-1": 121, "symmetry": "A′", "area_percent_of_strongest": 19, "kinetic_energy_and_motion": "Zn 76%"}, {"frequency_cm-1": 125, "symmetry": "A′", "area_percent_of_strongest": 95, "kinetic_energy_and_motion": "Zn 70%, O 16%"}, {"frequency_cm-1": 170, "symmetry": "A″", "area_percent_of_strongest": 35, "kinetic_energy_and_motion": "Mg 51%, O 31%, Zn 18%"}, {"frequency_cm-1": 261, "symmetry": "A′", "area_percent_of_strongest": 17, "kinetic_energy_and_motion": "Zn 99%"}, {"frequency_cm-1": 323, "symmetry": "A′", "area_percent_of_strongest": 4, "kinetic_energy_and_motion": "Zn 48%, Mg 30%, O 23%"}, {"frequency_cm-1": 337, "symmetry": "A′", "area_percent_of_strongest": 15, "kinetic_energy_and_motion": "Zn 46%, Mg 32%, O 23%"}, {"frequency_cm-1": 388, "symmetry": "A′", "area_percent_of_strongest": 21, "kinetic_energy_and_motion": "O 77%; stretches Zn–O"}, {"frequency_cm-1": 405, "symmetry": "A″", "area_percent_of_strongest": 13, "kinetic_energy_and_motion": "O 82%, Zn 17%; stretches Zn–O"}, {"frequency_cm-1": 409, "symmetry": "A′", "area_percent_of_strongest": 17, "kinetic_energy_and_motion": "O 81%, Zn 16%; stretches Zn–O"}, {"frequency_cm-1": 434, "symmetry": "A″", "area_percent_of_strongest": 75, "kinetic_energy_and_motion": "O 87%; stretches Zn–O"}, {"frequency_cm-1": 442, "symmetry": "A′", "area_percent_of_strongest": 22, "kinetic_energy_and_motion": "O 87%; stretches Zn–O"}, {"frequency_cm-1": 452, "symmetry": "A″", "area_percent_of_strongest": 14, "kinetic_energy_and_motion": "O 89%; stretches Zn–O"}, {"frequency_cm-1": 500, "symmetry": "A′", "area_percent_of_strongest": 28, "kinetic_energy_and_motion": "O 66%, Mg 33%; stretches Mg–O"}, {"frequency_cm-1": 510, "symmetry": "A′", "area_percent_of_strongest": 29, "kinetic_energy_and_motion": "O 62%, Mg 38%; stretches Mg–O"}, {"frequency_cm-1": 542, "symmetry": "A′", "area_percent_of_strongest": 100, "kinetic_energy_and_motion": "O 96%"}, {"frequency_cm-1": 549, "symmetry": "A′", "area_percent_of_strongest": 16, "kinetic_energy_and_motion": "O 97%; stretches Zn–O"}, {"frequency_cm-1": 552, "symmetry": "A″", "area_percent_of_strongest": 22, "kinetic_energy_and_motion": "O 63%, Mg 37%; stretches Mg–O"}, {"frequency_cm-1": 552, "symmetry": "A′", "area_percent_of_strongest": 23, "kinetic_energy_and_motion": "O 96%; stretches Zn–O"}], "optical_modes_by_where_symmetry_allows_them": {"Raman and infrared": "14A′ + 7A″"}, "mean_electronic_permittivity": 3.81}, "ground_state": {"method": "r²SCAN", "program": "dft", "energy_above_hull_meV_per_atom": 25, "magnetic_order": "none"}, "notes_on_the_results": {"notes": ["The line at 125 cm⁻¹ is 95% as strong as the strongest, so a small error could make them change places.", "In the vibration at 542 cm⁻¹, with the largest move of an atom taken as 0.1 Å, the first-order changes of length include +0.02 to +0.12 Å for Mg–O (1.96 to 1.97 Å long) and −0.07 to +0.05 Å for Zn–O (1.96 to 1.99 Å long, and changing most at 1.98).", "With a least direct gap of only 1.82 eV in r²SCAN, the Raman strengths are rough, and in our test a gap of 1.2 eV gave ZnO the wrong strongest line. They grow fast as a gap narrows, so any error in the gap shows in them, and a laser of 2.33 eV that is near the real gap, or above it, gives other strengths, by resonance.", "Polar modes are given at their transverse frequencies, with only the Raman area that is scattered within about 15 cm⁻¹ of those. Their longitudinal and oblique waves scatter at other frequencies, up to 632 cm⁻¹, and are left out of the lines, the total and the shares.", "A separate calculation of its harmonic spectrum, by frozen waves, found no imaginary mode at its own wavevectors."]}, "run_times": {"this_property": ["r²SCAN DFPT Γ-point phonons, permittivity and Born charges with their ground state (8 atoms, 160 k-points, further k-points of its own for the field's response): 1.8 min on 4 vCPUs (AMD EPYC 9R45).", "r²SCAN DFPT Raman tensors and χ⁽²⁾ with their ground state (8 atoms, 196 k-points, 1,568-point k-mesh for the density and further k-points of its own for the field's response): 4.3 min on 16 vCPUs (AMD EPYC).", "Together these used 77 vCPU-minutes."]}}